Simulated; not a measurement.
{"formula": "YPd2Sn", "space_group": "Fm-3m", "property": "dilute substitutional solute", "of": {"solute": "Cu"}, "method": {"name": "r²SCAN supercell, relaxed in a fixed cell and corrected for its strain", "program": "dft", "known_error": "In pure non-magnetic metals, plain r²SCAN missed 22 measured heats of solution by 0.13 eV on average and up to 0.5, 32 changes of volume by 0.6 Å³ and up to 3.8, with transition metals' the worst, and 18 bindings with a vacancy by 0.07 eV and up to 0.2, and all three heats at saturation were 0.3 to 0.7 eV too high; no compound was checked."}, "notes": ["One atom of Cu took the place of one of Y or Pd or Sn in a supercell of 48 atoms that repeats every 9.5 Å, and the atoms were relaxed in the fixed cell. Each of three unlike sites was calculated.", "The values leave out spin–orbit coupling.", "The remaining notes are on the crystal's structure and ground state.", "A real form can lie above another if it is made at high pressure or temperature. DFT can also misrank two forms, as r²SCAN puts rutile above anatase, and hcp Co above bcc."], "caution": "The crystal's structure or ground state is in some doubt; see the notes after the results.", "structure": {"cell": {"a": 6.752}, "sites": [["Y", "4a", 0, 0, 0], ["Pd", "8c", 0.25, 0.25, 0.25], ["Sn", "4b", 0.5, 0.5, 0.5]], "relaxed_in": "r²SCAN", "starting_structure": "a measured one from the Crystallography Open Database"}, "values": {"replaces": "Y", "heat_of_solution_from_its_element_eV": 0.39, "chemical_potential_of_the_replaced_atom_for_that_heat_from_its_element_eV": -1.8, "heat_of_solution_at_saturation_eV": 0.39, "change_of_volume_Å3_per_solute_atom": -11.1}, "ground_state": {"method": "r²SCAN", "program": "dft", "energy_above_hull_meV_per_atom": 27, "magnetic_order": "none"}, "notes_on_the_results": {"notes": ["Its heat of solution on Y is 0.39 eV, counted from fcc Cu (space group Fm-3m). That is for the growth of the host that favours the solute most, with a chemical potential, counted from the element at 0 K, of −1.80 eV for Y, in equilibrium with solid Y₃Pd₇Sn₃ (structure by analogy), solid YPdSn from the Materials Project and solid Y₁₃Pd₄₀Sn₃₁ from the Materials Project. The heat would be 0.45 eV on Pd and 0.85 eV on Sn, in the growth that favours each. So those differences needn't be site preferences. The Cu prefers the site of Y to that of Pd by 0.05 eV where the host is grown poorest in Y or Pd, and the site of Pd to that of Y by 0.01 eV where it is poorest in Sn. None of the compounds of Cu that were calculated would form first in that growth, so the heat at saturation is the same. The higher the heat at saturation, the less dissolves.", "With the Cu on Y, relaxing moves the nearest atoms: 8 Pd by 0.36 Å inwards on average; 6 Sn by 0.08 Å outwards. The Cu stays on the site, and as nearest neighbours has 8 Pd at 2.56 Å and 6 Sn at 3.45 Å. By the cell's stress and the host's bulk modulus, each atom of Cu would shrink the crystal by 11.1 Å³, or 58% of a mean atom's volume. For the fixed cell's strain, 0.03 eV has been taken off its energy there. One Sn lies 7.5 Å away, about as far as the supercell reaches, yet its bond to one Y, which is 4.8 Å from the defect, goes from 3.38 to 3.50 Å. So the distortion may be that of the defect and its copies together, and a lone one's may differ. The Cu has next to no moment.", "On Pd the Cu would change the volume by −2.0 Å³, and has 4 Sn at 2.89 Å, 4 Y at 2.91 Å and 6 Pd at 3.38 Å. On Sn it would change the volume by −7.4 Å³, and has 8 Pd at 2.88 Å and 6 Y at 3.30 to 3.33 Å.", "No site between the atoms was calculated. Each cell was relaxed again after the Cu had been pushed 0.3 Å off its place, so that no symmetry could hold it. That gained no more than 0.02 eV. A lower form may still have been missed. Zero-point motion and the entropy of vibrations are left out.", "The remaining notes are on the crystal's structure and ground state.", "The crystal lies 27 meV per atom above another structure of this formula, one built by analogy with a form of YPt₂Sn, in space group P6_3/mmc."]}, "run_times": {"this_property": ["Choice of a supercell: 2 s on 16 vCPUs (AMD EPYC).", "r²SCAN single point (4 atoms, 12×12×12 k-mesh): 5 s on 4 vCPUs (AMD EPYC 9R45).", "r²SCAN single point, 2 runs (4 atoms, 12×12×12 k-mesh): 7 s each on 4 vCPUs (AMD EPYC).", "r²SCAN single point, 6 runs (48 atoms): from 27 s (18 k-points, spin-polarised) to 2.6 min (144 k-points) on 16 vCPUs, summing to 7.1 min.", "r²SCAN relaxation in a fixed cell, 9 runs (48 atoms, 18 k-points): from 22 s to 1.8 min (both of those: 4 steps) on 16 vCPUs (AMD EPYC), summing to 7.2 min.", "Together these used 3.9 vCPU-hours.", "Its runs, timed or not, include those on the perfect crystal, but not any shared ones behind its elements' energies and its competing phases."]}}